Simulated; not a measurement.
{"formula": "SrAlSn2", "space_group": "P2_1/m", "property": "optical response and colour of a metal", "method": {"name": "r²SCAN", "program": "dft", "known_error": "In our tests on 21 metals, its reflectance near 633 nm missed the measured one by 4 percentage points in the median, but by 19 to 28 in copper, TiN and AuAl₂, and in an earlier test by 38 in VN."}, "notes": ["The spectrum is that of independent particles, without local fields or spin–orbit coupling. The free electrons' damping isn't calculated, but taken as 0.1 eV. The transitions between bands are smeared by 0.1 eV, and their lifetimes, which would smooth peaks and dips, are left out.", "A reflectance is a flat surface's at normal incidence, and the colour is that of its mirror reflection in daylight. They and ε are means over polarisations. The film is free-standing and has that mean ε, and the sunlight is AM1.5G. The sphere is far smaller than the wavelength, and a value for a range is a mean over photon energy. The dip is the lowest clear local minimum from 390 to 750 nm, and its place is only rough.", "The lowest plasmon is taken as the first energy at which ε₁ rises through zero with an ε₂ under 2, or under 5 if that zero is sharp. The strongest peak of energy loss can lie far higher. Over 8 eV ε₁ often grazes zero, so the plasmon can be many eV wide, and another zero could have counted. Its energy hasn't been tested against measurement."], "caution": "The crystal's structure or ground state is in some doubt; see the notes after the results.", "values": {"unscreened_plasma_energy_of_free_electrons_eV": 4.34, "least_unscreened_plasma_energy_over_polarisations_eV": 1.19, "polarisation_of_plasmon_and_onset": "in the direction in which the crystal conducts best", "lowest_plasmon_eV": 12.13, "interband_onset_eV": null, "reflectance_percent": {"450 nm": 59, "550 nm": 53, "633 nm": 48, "650 nm": 47}, "permittivity_at_633_nm": {"ε1": 14, "ε2": 18}, "dip_in_reflectance": {"wavelength_nm": 690, "reflectance_percent": 47}, "interband_ε2": {"0.5 eV": 18, "0.75 eV": 12, "1 eV": 13, "1.25 eV": 13, "1.5 eV": 13, "2 eV": 19, "3 eV": 21, "5 eV": 4.8}, "colour_CIELAB": {"L*": 77, "a*": -1, "b*": -6, "C*": 6}, "sunlight_absorbed_by_an_opaque_piece_percent": 45, "daylight_through_a_10_nm_film_percent": 18, "width_of_hyperbolic_range_eV": 0.92, "absorption_of_a_small_sphere_in_water_um2_per_um3": {"400 to 700 nm": 10, "700 to 1350 nm": 6.1}, "mean_interband_ε2_from_800_to_2500_nm": 13}, "structure": {"cell": {"a": 5.346, "b": 4.667, "c": 9.682, "beta": 105.75}, "sites": [["Sr", "2e", 0.0792, 0.25, 0.2122], ["Al", "2e", 0.3106, 0.25, 0.6431], ["Sn", "2e", 0.567, 0.25, 0.9257], ["Sn", "2e", 0.7498, 0.25, 0.5116]], "relaxed_in": "r²SCAN", "starting_structure": "a calculated one from the Alexandria database"}, "ground_state": {"method": "r²SCAN", "program": "dft", "energy_above_hull_meV_per_atom": 71, "magnetic_order": "none"}, "notes_on_the_results": {"notes": ["The free electrons' plasma energy is 4.34 eV (6.1 along a, 4.3 along b and 1.2 perpendicular to the ab plane). The plasmon is given for light polarised in the direction in which the crystal conducts best. That polarisation's ε₁ first rises through zero at 1.63 eV, but with an ε₂ of 12 that is too damped to count as a plasmon. The lowest zero that is sharp, or has little loss, is the plasmon at 12.13 eV.", "Up to 8 eV, the mean ε₂ of the transitions between bands has a local peak of 27 at 2.6 eV. For light polarised in the direction in which the crystal conducts best, the ε₂ of the transitions between bands is already over 1 at 0.3 eV, the lowest energy that is looked at, so no onset is given. A clear window, in which it stays under 1 just above the plasmon, is looked for only where the plasmon lies under 5 eV.", "At 633 nm, depending on the polarisation, the reflectance runs from 43 to 53%, a contrast of 10 points.", "The absorption of a small sphere of it in water has no strong, clear peak between 0.5 and 5 eV, but rises to 91 μm² per μm³ by 5 eV. The sphere's plasmon needs ε₁ near −3.5 and a small ε₂.", "From 0.37 eV to 1.29 eV the crystal is hyperbolic: ε₁ is negative for one polarisation and positive for another, and in both larger in size than ε₂. The loss matters least at 0.85 eV, where ε is −39 + 18i along a and 21 + 9.6i perpendicular to the ab plane. Its lower end is set by the positive ε₁, and just beyond it ε is 13 + 14i perpendicular to the ab plane. Its upper end is set by the negative ε₁, and just beyond it ε is −9.9 + 9.9i along a.", "The remaining notes are on the crystal's structure and ground state.", "The crystal's relaxation moved far from the starting structure."]}, "run_times": {"this_property": ["r²SCAN single point with independent-particle optics (8 atoms, 270 k-points, 135-point k-mesh for the optics, 117 bands, k·p interpolation between the k-points): 1.8 min on 4 vCPUs (AMD EPYC)."]}}